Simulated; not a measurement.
{"formula": "BeZnSi2As4", "space_group": "I-4", "property": "second-order optical susceptibility", "method": {"name": "r²SCAN perturbation theory to third order, for the electrons at low frequency with the ions held", "program": "The DFT code, with our own scripts for the figures over directions", "known_error": "In our tests on CdTe, ZnGeP₂, GaAs and ZnO, whose gaps in r²SCAN are under 1.5 eV, the largest entries were 1.2, 1.2, 1.35 and 3.2 times those measured with infrared light (ZnO's by Zu et al., arXiv:2304.14532), and a smaller entry was far rougher."}, "notes": ["The response has local fields but no excitons, and keeps r²SCAN's own gap, which is about 1.4 eV on its k-mesh, though a mesh can miss the band edges.", "d is half of χ⁽²⁾, in Voigt's notation with x, y and z along a, b and c. Symmetry, and Kleinman's at low frequency, gives the entries that aren't listed, and all change sign in the inverted crystal.", "A powder's d is Kurtz and Perry's root mean square over orientations, which ignores phase matching. The largest d is a size, without its sign.", "Miller's ratio is the powder's d over the cube of the mean linear susceptibility.", "The remaining notes are on the crystal's structure and ground state.", "The gap in r²SCAN is typically 20 to 30% too narrow, by our tests."], "structure": {"cell": {"a": 5.464, "c": 10.814}, "sites": [["Be", "2a", 0, 0, 0], ["Zn", "2c", 0, 0.5, 0.25], ["Si", "2b", 0, 0, 0.5], ["Si", "2d", 0, 0.5, 0.75], ["As", "8g", 0.2374, 0.248, 0.8802]], "relaxed_in": "r²SCAN", "starting_structure": "a calculated one from the Open Quantum Materials Database"}, "values": {"powder_d_pm_per_V": 43.2, "largest_d_with_pump_and_harmonic_polarised_alike_pm_per_V": 59.0, "light_polarised_for_that_d": "at θ = 55° from z and φ = 43° from x", "d_pm_per_V": {"d14": -50.9, "d31": -4.43}, "refractive_indices_for_light_polarised": {"across c": 3.197, "along c": 3.235}, "miller_ratio_pm_per_V": 0.054}, "ground_state": {"method": "r²SCAN", "program": "dft", "energy_above_hull_meV_per_atom": 10, "magnetic_order": "none"}, "run_times": {"this_property": ["r²SCAN DFPT Raman tensors and χ⁽²⁾ with their ground state (8 atoms, 5×5×5 k-mesh, 12×12×12 k-mesh for the density and further k-points of its own for the field's response): 9.5 min on 16 vCPUs (AMD EPYC)."]}}